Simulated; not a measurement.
{"formula": "ZnRh3O6", "space_group": "Cmmm", "property": "magnetic ground state among collinear orders", "method": {"name": "r²SCAN", "program": "dft", "known_error": "On oxides and halides that come out as metals without a U in our tests, it told rightly whether a magnet has a net moment or is an antiferromagnet in 25 of 44, and gave moments to 32 of 38 that have no magnetic order. Its competing phases and elements may have used any of our builds. Put on one zero, their energies agreed within 0.13 meV per atom in nine of ten, but about one magnetic run in fifty ended in another state."}, "notes": ["The moments are spins alone, and a site's is that within a sphere whose radius is about 0.4 of its atom's shortest bond.", "A label such as Rh1 counts that element's sites, in the structure's order.", "Without a U, r²SCAN can turn an insulating oxide or halide with moments into a metal.", "r²SCAN can give a metal moments that are too large, or that the real one lacks, and can choose the wrong order."], "caution": "Some of these results are doubtful; see the notes after them.", "values": {"magnetic_order": "ferromagnetic", "kind_of_order_is_decided_in_this_method": false, "net_moment_μB_per_formula_unit": 0.27, "magnetisation_T": 0.029, "site_moments_μB": {"Rh1": -0.07, "Rh2": 0.1}, "spin_polarisation_at_fermi_level_percent": -51, "list_of_orders": [{"order": "weak moments", "energy_meV_per_magnetic_atom": 0}, {"order": "no moments", "energy_meV_per_magnetic_atom": 1.5}]}, "structure": {"cell": {"a": 7.162, "b": 9.987, "c": 3.055}, "sites": [["Zn", "2a", 0, 0, 0], ["Rh", "2b", 0.5, 0, 0], ["Rh", "4f", 0.25, 0.25, 0.5], ["O", "4j", 0, 0.1445, 0.5], ["O", "8p", 0.1862, 0.3647, 0]], "relaxed_in": "r²SCAN", "starting_structure": "a calculated one from the Alexandria database"}, "ground_state": {"method": "r²SCAN", "program": "dft", "energy_above_hull_meV_per_atom": 100}, "notes_on_the_results": {"notes": ["By their coarse meshes of k-points, the list's energies can be several meV off.", "The polarisation is averaged over about 0.1 eV, and is negative since it favours the minority spin.", "The magnetic order is undecided, since the lowest states are too close to rank with confidence. The values are for one of them.", "This is the lowest state found from seven collinear starts. The list's distances and energies, per Rh, are from rougher runs with fewer k-points, on the structure relaxed from parallel spins. With the full k-points, and relaxed only where that promised a gain, the best other state, which has no moments, lies 0.8 meV per Rh higher."]}}